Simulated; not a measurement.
{"series": "Loss of Ph from MHPh as a radical, in the gas", "what_changes": "the central atom, M", "about": "These values are gathered from the members' own records, and the series may have further members that aren't given here. A pair of members is compared in the methods that have both. The methods disagree on it if two put it in opposite orders, each by more than any stated margin, and it's otherwise too close to tell if one is within that margin. Signs are counted likewise. A percentage is null where the mean size is within the margin. Agreement between methods doesn't show that they're right.", "quantities": [{"quantity": "the reaction's enthalpy at 298 K, in kJ/mol", "methods_and_checks": ["Single points, in Gaussian bases, on PBE0-D3(BJ) structures, with shared vibrational and spin–orbit terms. CCSD(T) is in a triple-zeta basis, with MP2's correction to quadruple zeta. A member may never have been made. The check that follows covers only the members that are marked as within it. On 36 measured main-group bond enthalpies (nearly all to H, halogens or alkyls, and none of them to Ga or In), ωB97M-V is off by a mean of 10 kJ/mol (3.1%), and passes the marks that were set beforehand."], "members": [{"member": "ZnHPh", "ωB97M-V": 346.9, "PBE0-D3(BJ)": 330.2, "r²SCAN-D4": 319.7, "ωB97M(2)": 354.3, "CCSD(T)": 362.5}, {"member": "SeHPh", "ωB97M-V": 308.9, "PBE0-D3(BJ)": 310.2, "r²SCAN-D4": 296.1, "ωB97M(2)": 319.9, "CCSD(T)": 312.5}, {"member": "TeHPh", "note": "TeH has a degenerate ground state, whose spin–orbit lowering (about 22 kJ/mol to first order) is treated only roughly, and may be missed in part or wholly. Every method shares that error.", "ωB97M-V": 259.8, "PBE0-D3(BJ)": 258.7, "r²SCAN-D4": 240.3, "ωB97M(2)": 271.5, "CCSD(T)": 265.4}], "agreement": {"margin": 4.0, "all methods": {"on_each_member's_sign": {"agree": 3, "disagree": 0}, "on_each_pair's_order": {"agree": 3, "disagree": 0}}, "PBE0-D3(BJ) against ωB97M-V": {"on_each_member's_sign": {"agree": 3, "disagree": 0}, "on_each_pair's_order": {"agree": 3, "disagree": 0}, "mean_difference": -5.5, "mean_absolute_difference_as_percent_of_the_mean_size": 2.1, "mean_absolute_difference_in_changes_between_members_as_percent_of_their_mean_size": 20.7}, "r²SCAN-D4 against ωB97M-V": {"on_each_member's_sign": {"agree": 3, "disagree": 0}, "on_each_pair's_order": {"agree": 3, "disagree": 0}, "mean_difference": -19.8, "mean_absolute_difference_as_percent_of_the_mean_size": 6.5, "mean_absolute_difference_in_changes_between_members_as_percent_of_their_mean_size": 16.5}, "ωB97M(2) against ωB97M-V": {"on_each_member's_sign": {"agree": 3, "disagree": 0}, "on_each_pair's_order": {"agree": 3, "disagree": 0}, "mean_difference": 10.0, "mean_absolute_difference_as_percent_of_the_mean_size": 3.3, "mean_absolute_difference_in_changes_between_members_as_percent_of_their_mean_size": 4.9}, "CCSD(T) against ωB97M-V": {"on_each_member's_sign": {"agree": 3, "disagree": 0}, "on_each_pair's_order": {"agree": 3, "disagree": 0}, "mean_difference": 8.27, "mean_absolute_difference_as_percent_of_the_mean_size": 2.7, "mean_absolute_difference_in_changes_between_members_as_percent_of_their_mean_size": 13.8}}}, {"quantity": "the length of the bond that breaks, in Å", "methods_and_checks": ["Relaxed in PBE0-D3(BJ), in the DFT code. On 33 measured gas-phase bond lengths, PBE0-D3(BJ) is off by a mean of 0.009 Å (0.5%), and passes the marks that were set beforehand."], "members": [{"member": "ZnHPh", "PBE0-D3(BJ)": 1.92}, {"member": "SeHPh", "PBE0-D3(BJ)": 1.904}, {"member": "TeHPh", "PBE0-D3(BJ)": 2.116}]}]}